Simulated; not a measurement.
{"molecule": "NiO2", "what": "How nickel dioxide ionises, takes up an electron and breaks into ions, in the gas", "formula": "NiO2", "about": "Each species is calculated as one molecule in vacuum, in its lowest form found. Molecules are chosen to fill series, and some have never been made.", "series": ["The ions of MO2, in the gas", "Ions by the loss of O from MO2, in the gas"], "method": {"program": "PySCF 2.15.1, with density fitting. Our own code converges most of its orbitals, by direct minimisation, moves the atoms, and does some of its sums in a faster order.", "structures": "Relaxed in ωB97X-D3(BJ) and def2-TZVP (def2-SVP on C and H past 12 atoms), with core potentials beyond Kr, and with diffuse s and p functions for an anion. Differences of its forces gave the harmonic vibrations. Hirshfeld's charges and spins rest on spherical, spin-restricted Hartree–Fock atoms in their ground configurations, with fractional fillings.", "search": "A neutral's shapes, conformers and spins were searched with the learned potential OrbMol-v2, and then with DFT. Each ion was relaxed in its likely spins, first in def2-SVP, from the neutral's structure, from forms that the potential proposed and, with up to 8 atoms, from stretched and bent ones. It's the lowest form that any start reached, even if its bonds changed. Other isomers weren't searched for, and may lie lower.", "energies": "Differences of single points on those structures, with all electrons and scalar relativity (X2C), in x2c-TZVPPall with diffuse s, p and d functions (on H, x2c-TZVPall with a diffuse s). Each electronic state is the lowest found in ωB97X-D3(BJ), and the other methods start from it. Open shells are unrestricted, and so is a singlet where that was found to lower it. The main method is ωB97M-V, whose VV10 term is added after convergence, and B2GP-PLYP is a double hybrid. Each species has the spin that is lowest in ωB97M-V, unless all three other functionals put another lower. PBE0, and r²SCAN more so, tend to spread a hole or an extra electron too widely, which makes such ions too stable. An anion counts only if it holds its electron, in ωB97M-V and at its own structure, since the energy of one that doesn't depends on the basis.", "CCSD(T)": "On BHandHLYP's determinant of the same state, in x2c-QZVPPall with diffuse s to f functions (on H, x2c-TZVPPall with diffuse s and p). The empty orbitals are cut to the natural ones with fillings over about 10⁻⁴, and MP2 adds the rest. The valence is correlated, with the outer core of groups 1 to 12 and the filled d shell of groups 13 and 14. It isn't extrapolated to a complete basis.", "shared_terms": "Every method's value includes the same spin–orbit shift, from two-component X2C with Boettger's screening, in a split-valence basis, with 30% exact and 70% non-collinear Slater exchange, whose spin part is scaled where a transition metal's spin would otherwise change. In tests that scaling itself lowered a state by up to 0.14 eV (2% of an ionisation energy), and which states had it isn't recorded. The shift can also miss much of a degenerate level's lowering, which matters most in small radicals of heavy metals. Adiabatic values and thresholds are for 0 K, with the same unscaled zero-point energies. Vertical ones have none. An affinity is positive where the anion lies below the neutral."}, "checks_against_measurements": ["On 24 measured vertical ionisation energies of transition metals' compounds (d⁰ and d¹⁰ halides and oxides, metallocenes and two carbonyls), ωB97M-V is off by a mean of 0.22 eV (2.3%), which passes the limit of 5% that was set beforehand, as do its trends. It had no case like this one, so this counts as unchecked.", "On 23 measured adiabatic ionisation energies of transition metals' compounds (small oxides, carbonyls, Cp compounds and three monofluorides), ωB97M-V is off by a mean of 0.22 eV (2.9%), which passes the limit of 5% that was set beforehand, as do its trends. Its mean signed error is -1.8%, and its largest is 0.68 eV. Its differences between related molecules are 16% off, and 37 of the 38 that are clearly not zero have the right sign. The other methods' mean errors are PBE0-D3(BJ) 2.4% on 23, r²SCAN-D4 2.7% on 23, B2GP-PLYP-D3(BJ) 7.1% on 23, CCSD(T) 1.7% on 14.", "On 36 measured adiabatic electron affinities of transition metals' compounds (mostly oxides and carbonyls, with only two halides), ωB97M-V is off by a mean of 0.20 eV (9.8%), which passes the limit of 12% that was set beforehand, as do its trends. Its mean signed error is -5.6%, and its largest is 0.82 eV. Its differences between related molecules are 32% off, and 71 of the 72 that are clearly not zero have the right sign. The other methods' mean errors are PBE0-D3(BJ) 9.5% on 36, r²SCAN-D4 10.7% on 36, B2GP-PLYP-D3(BJ) 18.5% on 36, CCSD(T) 4.9% on 30.", "On 14 measured vertical detachment energies (two thirds of them of metal halides' closed-shell anions), ωB97M-V is off by a mean of 0.13 eV (2.7%), but that is too few to judge. It gave no value for 1 more. Its mean signed error is -2.0%, and its largest is 0.22 eV. Its differences between related molecules are 17% off, and 5 of the 5 that are clearly not zero have the right sign. The other methods' mean errors are PBE0-D3(BJ) 11.1% on 14, r²SCAN-D4 15.0% on 14, B2GP-PLYP-D3(BJ) 5.4% on 14, CCSD(T) 1.2% on 14.", "On 16 measured thresholds of dissociative ionisation (of halomethanes, three hydrides and three carbonyls), ωB97M-V is off by a mean of 0.25 eV (2.1%), which passes the limit of 3% that was set beforehand, as do its trends. It had no case like this one, so this counts as unchecked.", "Vertical affinities and the other thresholds have no check of their own."], "check_of_the_search": "120 of these molecules, of up to 25 atoms, were drawn at random and calculated again from other starts, with twice the search. Of 63 main-group ones, 59 kept their ionisation energies and adiabatic affinity within 0.05 eV (about 0.5% of an ionisation energy), and in 1 a value changed by over 0.2 eV or only one search found the ion. Of 57 with a transition metal, 54 kept their ionisation energies and adiabatic affinity within 0.05 eV (about 0.5% of an ionisation energy), and in none a value changed by over 0.2 eV or only one search found the ion.", "check_in_a_second_code": "Psi4 1.11 repeated ωB97M-V's single points for 56 small molecules drawn at random, from its own first guess and with no search for the electronic state. Of 99 adiabatic ionisation energies and affinities, 88 agree within 0.02 eV (about 0.2% of an ionisation energy, or 1% of an affinity), and 9 differ by over 0.1 eV. In 8 of those Psi4's total energies are the higher, as they would be if it stopped in a higher state. The median difference is 0.3 meV. ", "doubts": ["Some of these results are doubtful; see the notes after them."], "ionisation": {"vertical_ionisation_energy": {"eV": {"ωB97M-V": 11.0, "PBE0-D3(BJ)": 10.86, "r²SCAN-D4": 10.96, "B2GP-PLYP-D3(BJ)": 10.39, "CCSD(T)": 10.94}, "agreement": "They agree on its sign, and span 0.61 eV (6% of ωB97M-V's).", "of_which_eV": {"spin–orbit": 0.0}}, "adiabatic_ionisation_energy": {"eV": {"ωB97M-V": 10.68, "PBE0-D3(BJ)": 10.63, "r²SCAN-D4": 10.45, "B2GP-PLYP-D3(BJ)": 10.15, "CCSD(T)": 10.49}, "agreement": "They agree on its sign, and span 0.53 eV (5% of ωB97M-V's).", "of_which_eV": {"zero-point": -0.02, "spin–orbit": 0.0}}, "the_ion's_relaxation_from_the_neutral's_structure_in_ωB97M-V_eV": -0.3, "the_orbital_that_is_emptied_in_ωB97M-V": {"percent_on": {"O 2p": 97}, "rms_radius_Å": 1.9, "without_that_electron_it_is_a": "sextet"}}, "attachment": {"vertical_electron_affinity": {"eV": {"ωB97M-V": 2.98, "PBE0-D3(BJ)": 3.03, "r²SCAN-D4": 3.35, "B2GP-PLYP-D3(BJ)": 3.95, "CCSD(T)": 3.4}, "agreement": "They agree on its sign, and span 0.97 eV (33% of ωB97M-V's).", "of_which_eV": {"spin–orbit": 0.0}}, "adiabatic_electron_affinity": {"eV": {"ωB97M-V": 3.17, "PBE0-D3(BJ)": 3.2, "r²SCAN-D4": 3.5, "B2GP-PLYP-D3(BJ)": 4.02, "CCSD(T)": 3.66}, "agreement": "They agree on its sign, and span 0.85 eV (27% of ωB97M-V's).", "of_which_eV": {"zero-point": -0.03, "spin–orbit": 0.0}}, "anion's_vertical_detachment_energy": {"eV": {"ωB97M-V": 3.24, "PBE0-D3(BJ)": 3.2, "r²SCAN-D4": 3.19, "B2GP-PLYP-D3(BJ)": 4.21, "CCSD(T)": 3.58}, "agreement": "They agree on its sign, and span 1.02 eV (31% of ωB97M-V's).", "of_which_eV": {"spin–orbit": -0.05}}, "the_ion's_relaxation_from_the_neutral's_structure_in_ωB97M-V_eV": -0.22, "the_extra_electron's_orbital_in_the_relaxed_anion_in_ωB97M-V": {"percent_on": {"O 2p": 90, "Ni 3d": 8}, "rms_radius_Å": 1.1, "without_that_electron_it_is_a": "triplet"}}, "breaking": {"a_threshold_is": "The least energy that an electron has to bring, for two parts at rest in their lowest forms. An ion can appear later than that, since no barrier or rate of breaking is calculated, and attachment happens only at the molecule's resonances, which aren't calculated either. A negative threshold means that the step gives out energy. To break a bond into neutrals or an ion pair, an electron usually has to excite the molecule first, which can take several eV more than the energy given. Only the breaks that are listed were calculated, and another, such as one within a ligand or the loss of H2 or HX, may need less.", "breaks": [{"parts": [{"species": "NiO", "name": "nickel monoxide", "spins": {"NiO": "triplet", "NiO⁺": "quartet", "NiO⁻": "quartet"}, "in_ωB97M-V_eV": {"adiabatic ionisation energy": 9.08, "adiabatic electron affinity": 1.38}}, {"species": "O", "name": "oxygen atom", "spins": {"O": "triplet", "O⁺": "quartet", "O⁻": "doublet"}, "in_ωB97M-V_eV": {"adiabatic ionisation energy": 13.79, "adiabatic electron affinity": 1.47}}], "thresholds": [{"bond dissociation energy at 0 K": "NiO2 → NiO + O", "eV": {"ωB97M-V": 3.0, "PBE0-D3(BJ)": 3.08, "r²SCAN-D4": 3.19, "B2GP-PLYP-D3(BJ)": 3.22, "CCSD(T)": 2.66}, "agreement": "They agree on its sign, and span 0.56 eV (19% of ωB97M-V's).", "of_which_eV": {"zero-point": -0.04, "spin–orbit": 0.0}}, {"dissociative ionisation": "e⁻ + NiO2 → NiO⁺ + O + 2 e⁻", "eV": {"ωB97M-V": 12.08, "PBE0-D3(BJ)": 12.16, "r²SCAN-D4": 12.47, "B2GP-PLYP-D3(BJ)": 11.59, "CCSD(T)": 11.85}, "agreement": "They agree on its sign, and span 0.88 eV (7% of ωB97M-V's).", "of_which_eV": {"zero-point": -0.06, "spin–orbit": 0.0}, "dissociation_energy_of_NiO2⁺_into_these_in_ωB97M-V_eV": 1.4}, {"dissociative ionisation": "e⁻ + NiO2 → NiO + O⁺ + 2 e⁻", "eV": {"ωB97M-V": 16.79, "PBE0-D3(BJ)": 16.91, "r²SCAN-D4": 16.88, "B2GP-PLYP-D3(BJ)": 16.87, "CCSD(T)": 16.16}, "agreement": "They agree on its sign, and span 0.75 eV (4% of ωB97M-V's).", "of_which_eV": {"zero-point": -0.04, "spin–orbit": 0.0}, "dissociation_energy_of_NiO2⁺_into_these_in_ωB97M-V_eV": 6.11}, {"dissociative attachment": "e⁻ + NiO2 → NiO⁻ + O", "eV": {"ωB97M-V": 1.63, "PBE0-D3(BJ)": 1.61, "r²SCAN-D4": 1.71, "B2GP-PLYP-D3(BJ)": 1.25, "CCSD(T)": 1.24}, "agreement": "They agree on its sign, and span 0.47 eV (29% of ωB97M-V's).", "of_which_eV": {"zero-point": -0.05, "spin–orbit": 0.0}, "dissociation_energy_of_NiO2⁻_into_these_in_ωB97M-V_eV": 4.8}, {"dissociative attachment": "e⁻ + NiO2 → NiO + O⁻", "eV": {"ωB97M-V": 1.54, "PBE0-D3(BJ)": 1.71, "r²SCAN-D4": 1.7, "B2GP-PLYP-D3(BJ)": 1.85, "CCSD(T)": 1.27}, "agreement": "They agree on its sign, and span 0.58 eV (38% of ωB97M-V's).", "of_which_eV": {"zero-point": -0.04, "spin–orbit": 0.0}, "dissociation_energy_of_NiO2⁻_into_these_in_ωB97M-V_eV": 4.71}, {"ion pair": "e⁻ + NiO2 → NiO⁺ + O⁻ + e⁻", "eV": {"ωB97M-V": 10.61, "PBE0-D3(BJ)": 10.79, "r²SCAN-D4": 10.98, "B2GP-PLYP-D3(BJ)": 10.22, "CCSD(T)": 10.46}, "agreement": "They agree on its sign, and span 0.76 eV (7% of ωB97M-V's).", "of_which_eV": {"zero-point": -0.06, "spin–orbit": 0.0}}]}], "notes": ["In ωB97M-V the lowest dissociative ionisation here is e⁻ + NiO2 → NiO⁺ + O + 2 e⁻, at 12.08 eV. It's the lowest in the other methods too.", "In ωB97M-V the lowest dissociative attachment here is e⁻ + NiO2 → NiO + O⁻, at 1.54 eV. Another is lower in PBE0-D3(BJ), B2GP-PLYP-D3(BJ) and CCSD(T)."]}, "structures": [{"species": "NiO2", "spin": "quintet", "⟨S²⟩_in_ωB97M-V": 6.02, "spins_relaxed": ["singlet", "triplet", "quintet"], "electronic_energies_of_other_low_spins_over_this_one_eV": {"triplet": {"ωB97M-V": 0.03, "PBE0-D3(BJ)": 0.0, "r²SCAN-D4": -0.21, "B2GP-PLYP-D3(BJ)": 0.12, "note": "This is a mixture of spins (⟨S²⟩ is 2.95 in ωB97M-V), so the pure triplet's gap may differ much."}, "singlet": {"ωB97M-V": 0.35, "PBE0-D3(BJ)": 0.3, "r²SCAN-D4": -0.29, "B2GP-PLYP-D3(BJ)": 0.61, "note": "This is a mixture of spins (⟨S²⟩ is 1.76 in ωB97M-V), so the pure singlet's gap may differ much."}}, "starts_relaxed": {"by the learned potential": 26, "by DFT": 16}, "in_ωB97X-D3(BJ)": {"parts": [{"part": "Ni", "count": 1, "Hirshfeld_charge_e": 0.52, "Hirshfeld_spin": 1.8}, {"part": "O", "count": 2, "distances_Å": {"Ni–O": 1.722}, "Hirshfeld_charge_e": -0.26, "Hirshfeld_spin": 1.1}], "angles_degrees": {"O–Ni–O": [180]}, "zero_point_energy_eV": 0.098, "harmonic_wavenumbers_cm⁻¹": "115 225 610 631", "atoms_Å": "Ni 0.000 0.000 0.000; O 1.610 -0.148 0.592; O -1.611 0.148 -0.591"}}, {"species": "NiO2⁺", "spin": "doublet", "⟨S²⟩_in_ωB97M-V": 2.61, "spins_relaxed": ["doublet", "quartet", "sextet"], "electronic_energies_of_other_low_spins_over_this_one_eV": {"sextet": {"ωB97M-V": 0.15, "PBE0-D3(BJ)": 0.14, "r²SCAN-D4": -0.01, "B2GP-PLYP-D3(BJ)": 1.05}}, "starts_relaxed": {"by the learned potential": 36, "by DFT": 17}, "in_ωB97X-D3(BJ)": {"parts": [{"part": "Ni", "count": 1, "Hirshfeld_charge_e": 0.71, "Hirshfeld_spin": 1.2}, {"part": "O", "count": 1, "distances_Å": {"Ni–O": 1.818}, "Hirshfeld_charge_e": 0.21, "Hirshfeld_spin": -1.7}, {"part": "O", "count": 1, "distances_Å": {"Ni–O": 1.665}, "Hirshfeld_charge_e": 0.08, "Hirshfeld_spin": 1.5}], "angles_degrees": {"O–Ni–O": [180]}, "zero_point_energy_eV": 0.074, "harmonic_wavenumbers_cm⁻¹": "117 118 372 579", "atoms_Å": "Ni 0.000 0.000 0.000; O 1.689 -0.181 0.647; O -1.547 0.165 -0.593"}}, {"species": "NiO2⁻", "spin": "quartet", "⟨S²⟩_in_ωB97M-V": 3.79, "spins_relaxed": ["doublet", "quartet", "sextet"], "electronic_energies_of_other_low_spins_over_this_one_eV": {"doublet": {"ωB97M-V": -0.01, "PBE0-D3(BJ)": 0.13, "r²SCAN-D4": 0.04, "B2GP-PLYP-D3(BJ)": 0.68, "note": "This is a mixture of spins (⟨S²⟩ is 1.47 in ωB97M-V), so the pure doublet's gap may differ much."}}, "starts_relaxed": {"by the learned potential": 48, "by DFT": 13}, "in_ωB97X-D3(BJ)": {"parts": [{"part": "Ni", "count": 1, "Hirshfeld_charge_e": 0.18, "Hirshfeld_spin": 1.77}, {"part": "O", "count": 2, "distances_Å": {"Ni–O": 1.649}, "Hirshfeld_charge_e": -0.59, "Hirshfeld_spin": 0.61}], "angles_degrees": {"O–Ni–O": [180]}, "zero_point_energy_eV": 0.126, "harmonic_wavenumbers_cm⁻¹": "172 172 805 882", "atoms_Å": "Ni 0.000 0.000 0.000; O 1.546 -0.128 0.557; O -1.546 0.128 -0.557"}}], "notes_on_the_results": {"doubts": ["ωB97M-V is 0.63 eV from CCSD(T) for e⁻ + NiO2 → NiO + O⁺ + 2 e⁻ (and over 0.35 eV for the vertical electron affinity, the adiabatic electron affinity and 1 more threshold), so the main value is unsure.", "CCSD(T) is unsure, since its triples move it by 0.82 eV for the adiabatic electron affinity (and over 0.6 eV for the anion's vertical detachment energy and the vertical electron affinity).", "The double hybrid lies 0.98 eV outside the other functionals' range for the anion's vertical detachment energy. Either side may be wrong, as where one determinant describes a species badly.", "The methods disagree on the spin of NiO2: the triplet is lower in r²SCAN-D4, by up to 0.21 eV. The relaxed NiO2 is taken as the quintet in every method.", "The methods disagree on the spin of NiO2: the singlet is lower in r²SCAN-D4, by up to 0.29 eV. The relaxed NiO2 is taken as the quintet in every method.", "The methods disagree on the spin of NiO2: in CCSD(T) the triplet, at the anion's structure, is 0.06 eV below the relaxed quintet that is given, in electronic energy.", "In ωB97M-V, NiO2⁺ is a mixture of spins (⟨S²⟩ is 2.61, against 0.75 for a pure doublet), and no energy is corrected for that.", "The doublet of NiO2⁻ lies too close to its quartet to be sure of its spin.", "In the reference determinant of B2GP-PLYP-D3(BJ), NiO is a mixture of spins (⟨S²⟩ is 2.47, against 2.00 for a pure triplet), which makes B2GP-PLYP-D3(BJ) less sure.", "The doublet of NiO⁻ lies too close to its quartet to be sure of its spin.", "In ωB97M-V, NiO2 at the anion's structure is a mixture of spins (⟨S²⟩ is 2.90, against 2.00 for a pure triplet), and no energy is corrected for that.", "In r²SCAN-D4 the adiabatic affinity is above the vertical detachment energy, by up to 0.28 eV in electronic energy, which a method's own lowest structures and states couldn't give. These are single points on ωB97X-D3(BJ)'s, so at least one of the two values is poor there."]}, "run_times": ["search over shapes, conformers and spins, with the learned potential OrbMol-v2, 2 runs (2 to 3 atoms): 14 to 16 s each on 4 vCPUs (AMD EPYC).", "ωB97X-D3(BJ) relaxations of a neutral species, with its vibrations, and its single points in four functionals and with spin–orbit coupling, and its ions at that structure, its Hartree–Fock orbitals and its dipole in small fields, in PySCF, 3 runs (1 to 3 atoms): 36 to 631 s each on 4 vCPUs (AMD EPYC, Intel Xeon).", "CCSD(T) in a quadruple-zeta basis, in PySCF, 9 runs (2 to 3 atoms): 81 to 373 s each on 8 vCPUs (AMD EPYC, Intel Xeon).", "search over the ions' shapes, conformers and spins, with the learned potential OrbMol-v2 (3 atoms): 24 s on 4 vCPUs (AMD EPYC).", "ωB97X-D3(BJ) relaxations of a cation, with its vibrations, and its single points in four functionals and with spin–orbit coupling, in PySCF, 3 runs (1 to 3 atoms): 7 to 350 s each on 4 vCPUs (AMD EPYC, Intel Xeon).", "ωB97X-D3(BJ) relaxations of an anion, with its vibrations, and its single points in four functionals and with spin–orbit coupling, in PySCF, 3 runs (1 to 3 atoms): 10 to 392 s each on 4 vCPUs (AMD EPYC).", "CCSD(T) in a quadruple-zeta basis, in PySCF, 3 runs (1 atoms): 5 to 10 s each on 4 vCPUs (AMD EPYC)."]}